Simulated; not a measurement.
{"material": "amorphous SrTiO₃ on 4H-SiC", "family": "amorphous insulators on GaN and silicon carbide", "design": {"channel": "4H-SiC", "host": "Sr", "guest": "Ti", "share": 0.5, "nitrogen": 0}, "what": "one cell of amorphous SrTiO₃", "formula": "Sr21Ti21O63", "method": "Quenched from the melt with the learned potential PET-MAD, which also gave the vibrations, and relaxed with its cell in r²SCAN (our DFT code). The gap with vibrations is from one snapshot, so its difference from the gap at rest is noisy. A gap is at Γ. It passes over one filled level for every 20 anions, and up to as many empty ones that are spread over fewer than ten atoms. The optical permittivity is from r²SCAN in VASP.", "check_against_measurements": {"summary": "Barriers for holes were compared with 18 photoemission values from three groups, mostly of simple oxides on GaN. A change of insulator within one group's values was 0.63 eV off, against 1.03 eV for predicting no change, but among the metal oxides alone it was hardly better than predicting no change. Barriers for electrons failed the same check (1.6 eV off, no better than no change), and oxynitrides, the interface's own dipole and the other properties are unchecked.", "properties": {"barrier for holes": {"bar": "missed, with an error in a change of 0.63 eV, where 0.5 was allowed and predicting no change gives 1.03", "least_change_taken_as_resolved": "0.65 eV"}}, "failed": {"barrier for electrons": "an error in a change of 1.63 eV, against a bar of 0.50 and 1.60 for predicting no change"}}, "known_limit": "Against 12 measured cases on GaN and SiC, ten of this method's conduction edges were within about 0.8 eV, as often high as low. MgO's was about 3 eV too low, and that of an oxide of Al and Ti 1.5 eV too high. So a change in the barrier for electrons between insulators was no better than predicting none.", "caveats": ["By our own rule, a cell is partly crystallised if its cations' strongest Bragg peak is over half a perfect crystal's. Glassy ones have 0.15 to 0.4 of it, and some lie between.", "The hybrid's gaps of these glasses can miss those of real films by about 2 eV either way. Silica's is 9.9 eV against a measured 8.9 (Afanas'ev and Stesmans, 2000), and MgO's barriers on GaN are 2.3 eV for holes and 0.1 for electrons, against a measured 1.2 and 2.8 (Supardan and colleagues, 2019)."], "quench_ps": 13.8, "partly_crystallised": false, "density_g_cm3": 3.882, "optical_permittivity_zz": 3.524, "gap_ev": {"r2scan": 3.399, "hse06": 4.624, "dielectric_dependent_pbe0": 5.723, "dielectric_dependent_pbe0_with_vibrations": 5.755}, "cations": {"Sr": {"anions_around": 6.714, "median_bond_angstrom": 2.563}, "Ti": {"anions_around": 4.857, "median_bond_angstrom": 1.881}}, "largest_force_left_ev_angstrom": 0.039, "structure_from_learned_potential": {"lattice_angstrom": [[11.853, 0.0, 0.0], [0.0, 11.853, 0.0], [0.0, 0.0, 11.853]], "sites_fractional": [["Sr", 0.5466, 0.7989, 0.9155], ["O", 0.7799, 0.3578, 0.6144], ["O", 0.7241, 0.2948, 0.3163], ["Sr", 0.3152, 0.8344, 0.634], ["Ti", 0.9319, 0.1121, 0.8586], ["O", 0.4124, 0.0422, 0.5954], ["O", 0.0234, 0.083, 0.153], ["Ti", 0.1325, 0.2957, 0.4653], ["O", 0.3348, 0.6003, 0.3844], ["O", 0.8856, 0.0576, 0.6976], ["O", 0.1172, 0.1587, 0.3962], ["O", 0.6496, 0.6021, 0.6703], ["O", 0.3431, 0.7646, 0.0089], ["O", 0.6949, 0.6688, 0.007], ["Ti", 0.8131, 0.9135, 0.7099], ["Sr", 0.0831, 0.3427, 0.7433], ["Ti", 0.5365, 0.5318, 0.7426], ["O", 0.0952, 0.4599, 0.9267], ["Sr", 0.3503, 0.2694, 0.9542], ["Ti", 0.9052, 0.4133, 0.5277], ["O", 0.9472, 0.9463, 0.8756], ["Sr", 0.2127, 0.0046, 0.2352], ["Sr", 0.8224, 0.9653, 0.0992], ["Ti", 0.8079, 0.2059, 0.6466], ["O", 0.3722, 0.0649, 0.0793], ["O", 0.2729, 0.6325, 0.6655], ["O", 0.1992, 0.9996, 0.6977], ["Ti", 0.5859, 0.3354, 0.2014], ["O", 0.169, 0.4451, 0.5649], ["O", 0.2788, 0.4271, 0.7817], ["O", 0.9994, 0.3863, 0.3914], ["O", 0.4154, 0.8897, 0.7971], ["Sr", 0.3481, 0.2536, 0.259], ["Sr", 0.8056, 0.5188, 0.7709], ["O", 0.184, 0.6517, 0.1644], ["Ti", 0.291, 0.1136, 0.6723], ["O", 0.1327, 0.8519, 0.4919], ["O", 0.4549, 0.4626, 0.6233], ["O", 0.092, 0.7977, 0.9998], ["Ti", 0.326, 0.7249, 0.1522], ["Sr", 0.5496, 0.5272, 0.0196], ["O", 0.347, 0.1414, 0.8071], ["Sr", 0.9338, 0.1785, 0.3217], ["Sr", 0.5562, 0.8391, 0.2676], ["Ti", 0.4692, 0.0755, 0.4539], ["Ti", 0.0025, 0.8054, 0.8491], ["O", 0.7526, 0.8291, 0.3433], ["Sr", 0.1481, 0.5413, 0.3483], ["O", 0.7992, 0.4961, 0.4457], ["O", 0.9796, 0.325, 0.117], ["Ti", 0.6734, 0.1582, 0.3606], ["Ti", 0.8408, 0.6494, 0.0189], ["Sr", 0.7451, 0.6875, 0.5004], ["Sr", 0.7163, 0.2796, 0.9209], ["O", 0.9726, 0.5794, 0.1249], ["O", 0.4634, 0.3537, 0.1073], ["O", 0.7681, 0.1405, 0.488], ["O", 0.7685, 0.0571, 0.2836], ["O", 0.9317, 0.9582, 0.4212], ["O", 0.5949, 0.9972, 0.4052], ["O", 0.8453, 0.1279, 0.9768], ["O", 0.4608, 0.6415, 0.1794], ["O", 0.3447, 0.8448, 0.2351], ["O", 0.9144, 0.6778, 0.8882], ["O", 0.5672, 0.1727, 0.2117], ["O", 0.1356, 0.7806, 0.7844], ["O", 0.7496, 0.8961, 0.5682], ["O", 0.0718, 0.8414, 0.2429], ["Ti", 0.0656, 0.1976, 0.0673], ["O", 0.5685, 0.6648, 0.3961], ["O", 0.2294, 0.3578, 0.3705], ["Ti", 0.0505, 0.737, 0.1284], ["Ti", 0.7709, 0.9521, 0.4198], ["O", 0.614, 0.4378, 0.8353], ["O", 0.5549, 0.1551, 0.9581], ["Ti", 0.9899, 0.4546, 0.0279], ["O", 0.8895, 0.7703, 0.1042], ["O", 0.2019, 0.2201, 0.6038], ["O", 0.4644, 0.6141, 0.8493], ["O", 0.6824, 0.1842, 0.7177], ["O", 0.8509, 0.4799, 0.97], ["O", 0.5237, 0.4288, 0.3147], ["O", 0.0724, 0.1627, 0.9098], ["Sr", 0.0713, 0.6712, 0.6126], ["Sr", 0.6146, 0.3992, 0.5035], ["O", 0.6877, 0.4034, 0.1172], ["O", 0.5975, 0.9431, 0.0864], ["Ti", 0.4677, 0.5793, 0.3271], ["O", 0.8905, 0.2514, 0.7899], ["Sr", 0.2504, 0.6246, 0.8772], ["O", 0.7009, 0.9073, 0.8055], ["Sr", 0.5427, 0.0492, 0.7716], ["Sr", 0.8432, 0.4552, 0.2569], ["Ti", 0.2972, 0.4843, 0.6432], ["Sr", 0.2644, 0.9489, 0.9074], ["O", 0.3603, 0.0718, 0.3564], ["O", 0.9822, 0.6886, 0.4215], ["O", 0.5363, 0.2121, 0.4415], ["O", 0.9731, 0.2633, 0.5644], ["Sr", 0.0518, 0.0502, 0.5655], ["O", 0.2059, 0.2278, 0.1047], ["O", 0.9183, 0.7969, 0.7041], ["Ti", 0.5227, 0.0779, 0.0841], ["Ti", 0.0231, 0.83, 0.3926], ["O", 0.9564, 0.5044, 0.6374]]}, "structure_after_r2scan": {"lattice_angstrom": [[11.777, 0.146, -0.268], [0.146, 11.764, -0.229], [-0.268, -0.229, 11.907]], "sites_fractional": [["Sr", 0.5465, 0.8029, 0.9134], ["O", 0.7774, 0.3535, 0.6166], ["O", 0.7232, 0.2946, 0.3207], ["Sr", 0.3113, 0.8479, 0.6379], ["Ti", 0.9439, 0.103, 0.8562], ["O", 0.4134, 0.0571, 0.5989], ["O", 0.0037, 0.063, 0.1637], ["Ti", 0.1305, 0.3015, 0.4627], ["O", 0.3195, 0.609, 0.2895], ["O", 0.892, 0.0477, 0.6959], ["O", 0.1135, 0.1571, 0.4013], ["O", 0.6354, 0.6014, 0.6602], ["O", 0.358, 0.77, 0.0079], ["O", 0.7222, 0.6545, 0.9689], ["Ti", 0.8149, 0.9051, 0.7205], ["Sr", 0.0763, 0.3469, 0.7495], ["Ti", 0.5333, 0.5299, 0.7384], ["O", 0.1119, 0.3815, 0.9683], ["Sr", 0.3026, 0.2752, 0.9736], ["Ti", 0.8999, 0.4108, 0.5387], ["O", 0.916, 0.9375, 0.8712], ["Sr", 0.1925, 0.0019, 0.2546], ["Sr", 0.8208, 0.965, 0.0886], ["Ti", 0.8094, 0.1997, 0.6467], ["O", 0.3867, 0.0865, 0.0494], ["O", 0.274, 0.6446, 0.6606], ["O", 0.1996, 0.0229, 0.6971], ["Ti", 0.586, 0.3393, 0.1941], ["O", 0.1619, 0.4684, 0.5486], ["O", 0.2513, 0.4527, 0.7815], ["O", 0.9911, 0.3838, 0.3977], ["O", 0.4138, 0.9037, 0.8024], ["Sr", 0.3524, 0.2482, 0.261], ["Sr", 0.8028, 0.5527, 0.775], ["O", 0.1871, 0.6521, 0.0957], ["Ti", 0.2933, 0.1347, 0.6741], ["O", 0.1271, 0.8473, 0.4991], ["O", 0.4422, 0.4536, 0.6262], ["O", 0.0849, 0.8493, 0.0109], ["Ti", 0.3306, 0.7216, 0.145], ["Sr", 0.5587, 0.528, 0.0091], ["O", 0.3514, 0.1755, 0.8073], ["Sr", 0.9251, 0.1799, 0.3213], ["Sr", 0.5471, 0.8543, 0.2623], ["Ti", 0.471, 0.0811, 0.4597], ["Ti", 0.0037, 0.8045, 0.8614], ["O", 0.7414, 0.8225, 0.3451], ["Sr", 0.1367, 0.5391, 0.3341], ["O", 0.7919, 0.5006, 0.4589], ["O", 0.9658, 0.306, 0.1358], ["Ti", 0.6705, 0.1592, 0.36], ["Ti", 0.8615, 0.6325, 0.0247], ["Sr", 0.7238, 0.693, 0.5024], ["Sr", 0.7371, 0.288, 0.917], ["O", 0.9791, 0.5581, 0.1426], ["O", 0.4604, 0.3591, 0.101], ["O", 0.7731, 0.1355, 0.4882], ["O", 0.7579, 0.0521, 0.2821], ["O", 0.9331, 0.9518, 0.4062], ["O", 0.5961, 0.9991, 0.4145], ["O", 0.875, 0.1366, 0.9835], ["O", 0.4902, 0.6573, 0.1664], ["O", 0.3353, 0.8476, 0.2256], ["O", 0.9743, 0.664, 0.9262], ["O", 0.5629, 0.1777, 0.2133], ["O", 0.1316, 0.7958, 0.79], ["O", 0.7713, 0.8909, 0.5661], ["O", 0.0885, 0.8098, 0.2512], ["Ti", 0.0464, 0.1707, 0.0756], ["O", 0.5389, 0.6782, 0.401], ["O", 0.2234, 0.355, 0.3648], ["Ti", 0.0592, 0.7439, 0.11], ["Ti", 0.7721, 0.9485, 0.4199], ["O", 0.6247, 0.4436, 0.8277], ["O", 0.6015, 0.1499, 0.9668], ["Ti", 0.9963, 0.4257, 0.0476], ["O", 0.8923, 0.7617, 0.1104], ["O", 0.2096, 0.2461, 0.6033], ["O", 0.4647, 0.6156, 0.8453], ["O", 0.6881, 0.18, 0.7185], ["O", 0.8719, 0.4654, 0.9605], ["O", 0.5296, 0.4376, 0.3091], ["O", 0.0874, 0.1237, 0.9201], ["Sr", 0.0643, 0.6676, 0.615], ["Sr", 0.6088, 0.4072, 0.5046], ["O", 0.6906, 0.4066, 0.1181], ["O", 0.5998, 0.9408, 0.0847], ["Ti", 0.4691, 0.5876, 0.3012], ["O", 0.9033, 0.2415, 0.7909], ["Sr", 0.2573, 0.6418, 0.8774], ["O", 0.6896, 0.9055, 0.7922], ["Sr", 0.5411, 0.0623, 0.7816], ["Sr", 0.8381, 0.462, 0.2714], ["Ti", 0.2859, 0.4925, 0.6436], ["Sr", 0.2624, 0.9648, 0.915], ["O", 0.3648, 0.0673, 0.3539], ["O", 0.9789, 0.6794, 0.4224], ["O", 0.5321, 0.2184, 0.4393], ["O", 0.974, 0.264, 0.5695], ["Sr", 0.0463, 0.0518, 0.561], ["O", 0.1882, 0.1885, 0.1312], ["O", 0.8987, 0.7642, 0.7309], ["Ti", 0.5363, 0.0844, 0.0772], ["Ti", 0.022, 0.8176, 0.3908], ["O", 0.9555, 0.4998, 0.6545]]}, "run_times": ["r²SCAN and HSE06 on the channel's crystal in our DFT code (8 atoms): 8 s on 16 vCPUs (Intel Xeon).", "melt, quench and vibrations of the glass with PET-MAD, 6 runs (105 atoms): 3,037 to 3,179 s each on 4 vCPUs (AMD EPYC).", "r²SCAN relaxation of the glass in our DFT code, 6 runs (105 atoms): 158 to 1,038 s each on 16 vCPUs (AMD EPYC, Intel Xeon).", "levels of the glass in our DFT code, once with HSE06 and twice with dielectric-dependent PBE0, 6 runs (105 atoms): 430 to 1,844 s each on 16 vCPUs (AMD EPYC, Intel Xeon).", "melt and quench of the insulator on the channel with PET-MAD, 10 runs (275 atoms): 987 to 1,497 s each on 16 vCPUs (AMD EPYC).", "r²SCAN relaxation of the stack in our DFT code, 10 runs (371 atoms): 227 to 561 s each on 16 vCPUs (AMD EPYC, Intel Xeon)."]}